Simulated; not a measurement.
{"formula": "HfO2", "space_group": "P2_1/c", "property": "relaxed structure and ground state", "method": {"name": "PBE0", "program": "dft", "in_general": "The crystal is relaxed with density functional theory in a plane-wave PAW code, using PBE0, a hybrid functional with a quarter of exact exchange, with spin. DFT starts from a learned potential's guess (PET-MAD or PET-OMat) where that lies near the starting structure, and from the starting structure too where the guess goes far. A few collinear magnetic orders are tried wherever a moment survives, and the relaxation keeps the starting symmetry unless such an order lowers it. All this is at 0 K, for perfectly ordered crystals, without zero-point energy, spin–orbit coupling, a Hubbard U or long-range dispersion forces. Here r²SCAN relaxes each crystal first and searches its magnetic orders. PBE0 then relaxes it again on a coarser k-mesh, and its energy is corrected to the usual mesh by the change that r²SCAN shows between the two. In HSE06, where we tested it, that leaves an error of about 2 meV per atom in an insulator, and up to 20 in a metal. Where both functionals give a crystal no moments and a gap of over 0.15 eV, and r²SCAN shows that the coarser mesh displaces its structure, that is corrected in the same way."}, "values": {"volume_Å3_per_atom": 11.56, "density_g_per_cm3": 10.08, "formation_energy_eV_per_atom": -3.651, "band_gap_eV": 6.48, "least_direct_gap_eV": 6.55, "magnetic_order": "none"}, "structure": {"cell": {"a": 5.127, "b": 5.175, "c": 5.301, "beta": 99.55}, "sites": [["Hf", "4e", 0.2245, 0.0414, 0.2923], ["O", "4e", 0.0504, 0.7429, 0.5217], ["O", "4e", 0.4314, 0.1697, 0.6525]], "relaxed_in": "PBE0", "starting_structure": "a measured one from the Crystallography Open Database", "before_relaxation": {"space_group": "P2_1/c", "cell": {"a": 5.118, "b": 5.186, "c": 5.284, "beta": 99.35}, "sites": [["Hf", "4e", 0.2245, 0.0397, 0.292], ["O", "4e", 0.0513, 0.7419, 0.5199], ["O", "4e", 0.4258, 0.1684, 0.6533]]}}, "measured": ["Measured at an unlisted temperature: a = 5.118 Å, b = 5.186 Å, c = 5.284 Å and β = 99.35° (Journal of Solid State Chemistry 179, 512, 2006; COD 1528988). The relaxed volume is 0.2% larger. In the measured cell, the relaxed fractional coordinates put every atom within 0.03 Å of its measured place."], "notes_on_the_results": {"notes": ["Relaxed HfO₂: space group P2_1/c, 12 atoms in the primitive cell, 11.56 Å³ per atom, 10.08 g/cm³", "Neighbours: Hf has 7 O at 2.04 to 2.25 Å. O1 has 4 Hf at 2.14 to 2.25 Å. O2 has 3 Hf (1 at 2.04, 1 at 2.05 and 1 at 2.13 Å). The shortest Hf–Hf distance is 3.31 Å.", "Formation energy: −3.651 eV per atom, from hcp Hf (space group P6_3/mmc) and O₂ molecules.", "Magnetism: no moments.", "r²SCAN had relaxed the crystal to 11.54 Å³ per atom.", "Band gap (PBE0): 6.48 eV, indirect, from Γ to the zone-boundary point k = (0.5, 0, 0). The least direct gap is 6.55 eV, at a point near k = (0.45, 0, 0.13). On this structure r²SCAN's gap is 4.62 eV, and its least direct gap is 4.69 eV. Here k is in the reciprocal axes of the conventional cell."]}, "run_times": {"this_calculation": ["r²SCAN single point, 4 runs (12 atoms): from 5 s (3×3×3 k-mesh) to 34 s (72 k-points, spin-polarised) on 4 vCPUs, summing to 79 s.", "r²SCAN relaxation (12 atoms, 72 k-points, 7 steps): 47 s on 4 vCPUs (AMD EPYC).", "PBE0 relaxation (12 atoms, 3×3×3 k-mesh, 7 steps): 1.7 min on 16 vCPUs (AMD EPYC).", "r²SCAN single point with band energies (12 atoms, 72 k-points, bands at 147 k-points): 7 s on 16 vCPUs (AMD EPYC).", "r²SCAN single point with band energies, 3 runs (12 atoms, 72 k-points): from 11 s (bands at 10 k-points) to 18 s (bands at 21 k-points) on 4 vCPUs (Intel Xeon), summing to 45 s.", "PBE0 single point with band energies (12 atoms, 40 k-points, bands at 3 k-points): 25 s on 16 vCPUs (AMD EPYC).", "Together these used 47 vCPU-minutes."]}}